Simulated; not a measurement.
{"formula": "PbUO2(SeO3)2", "space_group": "Pmc2_1", "property": "point defect", "of": {"defect": "F on O's site", "site": ["O", "4c", 0.3463, 0.3406, 0.3589]}, "method": {"name": "r²SCAN supercell at one k-point, searched from several starting structures in PBEsol, corrected for its size, and set against HSE06's band edges", "program": "VASP 6.6.1, with our DFT code for the band edges and the permittivity, and pydefect 0.10.1 for the correction"}, "notes": ["The band edges are HSE06's, by our DFT code, 3.5 eV apart. Aligned by the mean electrostatic potential, HSE06's valence-band top lies 0.44 eV below r²SCAN's, and its conduction-band bottom 0.94 eV above r²SCAN's, whose gap is 2.16 eV with the supercell's settings. These values leave out spin–orbit coupling, which narrows the ground state's gap by 0.19 eV. Unless it is said below, a deep level stays put while those edges move, so its depth changes by that edge's shift.", "Only the nearest neighbours are listed, so longer bonds may be left out.", "The remaining notes are on the crystal's structure and ground state.", "Where empty 5f levels set the gap, that in r²SCAN can be far narrower than a hybrid functional's, and we haven't tested it against measurement.", "With spin–orbit coupling a gap in r²SCAN is usually too narrow, so it needn't be nearer the real one than the gap without."], "caution": "Some of these results are doubtful; see the notes after them.", "values": {"stable_charges": null, "transition_levels": null, "formation_energy_with_fermi_level_at_valence_band_top_eV": null, "formation_energy_with_fermi_level_in_mid_gap_eV": null}, "structure": {"cell": {"a": 11.955, "b": 5.922, "c": 11.464}, "sites": [["Pb", "2a", 0, 0.0082, 0], ["Pb", "2b", 0.5, 0.4377, 0.2003], ["U", "4c", 0.2481, 0.5039, 0.4454], ["Se", "2a", 0, 0.3531, 0.2516], ["Se", "2b", 0.5, 0.1043, 0.9326], ["Se", "4c", 0.2677, 0.1391, 0.669], ["O", "2a", 0, 0.0893, 0.1995], ["O", "2b", 0.5, 0.1993, 0.7948], ["O", "4c", 0.1073, 0.3318, 0.3503], ["O", "4c", 0.1529, 0.3249, 0.0313], ["O", "4c", 0.1652, 0.1975, 0.5692], ["O", "4c", 0.2197, 0.2508, 0.7951], ["O", "4c", 0.3463, 0.3406, 0.3589], ["O", "4c", 0.3518, 0.3509, 0.6135], ["O", "4c", 0.3902, 0.245, 0.9969]], "relaxed_in": "r²SCAN", "starting_structure": "a measured one from the Crystallography Open Database"}, "ground_state": {"method": "r²SCAN", "program": "our DFT code", "energy_above_hull_meV_per_atom": 0, "magnetic_order": "none"}, "notes_on_the_results": {"notes": ["Charges from +1 to −1 were calculated, in a supercell of 96 atoms whose images lie 11.8 Å apart. There, at one mean-value k-point, away from Γ, VASP relaxed eleven defect structures with PBEsol, and then, with r²SCAN, the best at each charge that the defect held. A relaxation stops, often at its first step in the second functional, once it is predicted to gain under 4 meV more in the first or 8 meV in the second, and that gain is counted. One that runs out of steps may have up to 50 meV left. The size correction (after Kumagai and Oba) uses a static permittivity of 8.1 to 18.6 by axis. Of three sites it is on the one that is lowest at a charge of +1, by 0.08 and 0.19 eV in PBEsol. Its other charges were started only there, and on another site its levels may differ. Of the nine sites that O has, only three were calculated.", "The defect's levels aren't settled, since at a charge of −1 a run didn't finish or didn't settle.", "The study goes on without counting those runs of the defect, so none of the numbers below is settled. As the Fermi level rises through the gap, the defect's charge goes from +1 to 0, then −1. (+1/0) lies 1.57 eV above the valence-band top and 1.98 eV below the conduction-band bottom. (0/−1) lies 3.31 eV above the valence-band top and 0.24 eV below the conduction-band bottom. A missing state could only deepen the donor level.", "At a charge of +1, it has 1 U at 2.06 Å, where O had 1 U at 1.82 Å. At a charge of 0, with one unpaired electron and 90% of the atoms' spin on one U, it has 1 U at 2.13 Å, where O had 1 U at 1.82 Å, and lies 0.3 Å off the site. At a charge of −1, it has 1 U at 2.07 Å, where O had 1 U at 1.82 Å, and lies 0.3 Å off the site.", "Formation energy, not settled: 0.32 eV with the Fermi level in mid-gap (−1.24 eV at the valence-band top and 0.08 eV at the conduction-band bottom), under the conditions of growth that favour the defect most, with chemical potentials, counted from the elements at 0 K, of −2.62 eV for F and −1.10 eV for O, in equilibrium with O₂ gas at 1000 K and 1 bar, elemental Se and solid PbUO₂F₄ from our own calculations. Where the energy is below zero, the defect would form until it had moved the Fermi level.", "At a charge of +1 the defect can capture an electron from the conduction-band bottom, which frees 1.98 eV. Its luminescence isn't settled, since its levels aren't, so these numbers are only for information. The atoms then move, by 2.6 amu^½ Å in mass-weighted distance, and give 0.91 eV to phonons, so the emission peaks at 1.07 eV. Of that relaxation, 0.25 eV is the correction for the cell's size, mostly for the ions' polarisation beyond it. The motion and its forces are only those within the cell. By the forces that set off that motion, the phonons' mean energy is 54 meV, and so the Huang–Rhys factor is 17. That makes the band 0.52 eV wide at half its height in the cold, and 0.59 eV at 300 K. The two states' parabolas cross 0.32 eV up, which is the classical barrier to capture without light. Any error in HSE06's gap passes into these energies.", "At a charge of −1 at least one starting structure didn't settle, or rearranged the whole cell, and is left out. Much of the conduction-band bottom lies on U, whose 5f levels r²SCAN misplaces, so the defect's levels are less sure than usual. (0/−1) lies inside r²SCAN's own conduction band, and is in the gap only if it really stays put while that edge moves to HSE06's.", "The remaining notes are on the crystal's structure and ground state.", "The ground state's band edges weren't searched for again with spin–orbit coupling, so its gap with that may be too wide."], "on_the_method": {"known_error": "Twenty donors' levels were 0.15 eV from measured ones on average, but the seven deeper than 0.1 eV were 0.4 off and the worst 1.4; formation energies were 0.5 eV off for Schottky and Frenkel pairs, nearly all in halides, and a like calculation of neutral oxygen vacancies was 0.8 eV off."}}, "run_times": {"this_property": ["Our DFT code, r²SCAN single point (48 atoms, 12 k-points): 48 s on 4 vCPUs (AMD EPYC).", "Our DFT code, HSE06 single point (48 atoms, 8 k-points): 4.3 min on 32 vCPUs (AMD EPYC).", "Our DFT code, r²SCAN single point with band energies (48 atoms, 45 k-points, bands at 4 k-points): 28 s on 16 vCPUs (AMD EPYC).", "Our DFT code, r²SCAN DFPT Γ-point phonons, permittivity and Born charges with their ground state (48 atoms, 24 k-points, 96-point k-mesh for the field's response in a reduced basis): 5.6 h on 16 vCPUs (AMD EPYC).", "pydefect, finite-size charge corrections, 10 runs: 2 to 3 s each on 4 vCPUs, summing to 27 s.", "Its runs, timed or not, include those on the perfect crystal, and any on an element, but not those behind its hull of competing phases."]}}